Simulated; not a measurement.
{"formula": "MgSiF6·6H2O", "space_group": "P2_1/c", "property": "orbital make-up of the electronic states", "method": {"name": "r²SCAN+rVV10, with Löwdin's projections of the states", "program": "our DFT code", "known_error": "In our tests on 61 crystals, our DFT code and VASP agreed within 0.05 eV on a centre and 1 point on a share nine times in ten, but another choice of orbitals often changes a share by 10 to 60% of itself, and typically moves a centre by 0.1 eV, or by 0.3 for an early metal's d and 0.7 for a metal's p."}, "notes": ["Our DFT code projects the states on free atoms' orbitals, made orthogonal by Löwdin's method, and our own script averages over energy, so counts and shares are approximate.", "A shell's centre is the mean energy of the middle 80% of its filled states, over all its element's atoms, and its marks are the means around their 10% and 90% points. Its count includes its share of the bonds, so a formally empty shell has one too.", "What a shell has below the lowest energy that is counted, as in the 2s bands of N, O and F, is left out, so its count can be short.", "Energies are from the valence-band top, and states are counted down to −12 eV. A shell may have gaps between its marks, so its centre is a mean and needn't be a level. Weight in a distant band can pull a mark far out, and the centre too.", "The shares of the highest filled and the lowest empty state are means over any states that are degenerate with them. Those within 0.3 eV can differ, since a flatter band nearby can outweigh that state.", "The remaining notes are on the crystal's structure and ground state.", "In a crystal of molecules, the gap in r²SCAN+rVV10 was typically 35 to 45% narrower than by G₀W₀ in our tests."], "caution": "Some of these results are doubtful; see the notes after them.", "structure": {"cell": {"a": 6.339, "b": 9.304, "c": 8.357, "beta": 98.83}, "sites": [["Mg", "2a", 0, 0, 0], ["H", "4e", 0.0476, 0.07, 0.3216], ["H", "4e", 0.1933, 0.5351, 0.2351], ["H", "4e", 0.251, 0.7376, 0.5282], ["H", "4e", 0.2419, 0.6781, 0.7018], ["H", "4e", 0.275, 0.2213, 0.0184], ["H", "4e", 0.3854, 0.1005, 0.1298], ["Si", "2d", 0.5, 0, 0.5], ["O", "4e", 0.0564, 0.5452, 0.2719], ["O", "4e", 0.1691, 0.6772, 0.5909], ["O", "4e", 0.2792, 0.1179, 0.0353], ["F", "4e", 0.2656, 0.0909, 0.4783], ["F", "4e", 0.3737, 0.6452, 0.9065], ["F", "4e", 0.452, 0.5633, 0.1811]], "relaxed_in": "r²SCAN+rVV10", "starting_structure": "a measured one from the Crystallography Open Database"}, "values": {"filled_shells": {"H 1s": {"electrons_per_atom": 0.3, "centre_eV": -6.04, "lower_mark_eV": -6.7, "upper_mark_eV": -3.5}, "Si 3p": {"electrons_per_atom": 0.6, "centre_eV": -5.04, "lower_mark_eV": -6.0, "upper_mark_eV": -4.1}, "O 2p": {"electrons_per_atom": 5.1, "centre_eV": -2.76, "lower_mark_eV": -6.4, "upper_mark_eV": -0.2}, "F 2p": {"electrons_per_atom": 5.6, "centre_eV": -2.97, "lower_mark_eV": -5.7, "upper_mark_eV": -1.4}}, "shares_within_0.3_eV_of_the_valence_band_top_percent": {"O 2p": 97, "F 2p": 1, "the rest": 1}, "shares_within_0.3_eV_of_the_conduction_band_bottom_percent": {"H 1s": 48, "O 2p": 2, "F 2p": 1, "Si 3p": 1, "the rest": 49}, "shares_of_the_highest_filled_state_percent": {"O 2p": 98, "F 2p": 1, "the rest": 1}, "shares_of_the_lowest_empty_state_percent": {"H 1s": 48, "O 2p": 1, "the rest": 50}}, "ground_state": {"method": "r²SCAN+rVV10", "program": "our DFT code", "energy_above_hull_meV_per_atom": 3, "magnetic_order": "none"}, "notes_on_the_results": {"notes": ["The rest of the states lies in shells that aren't named, such as most elements' outer s, or in no orbital, as between the atoms. At the conduction-band bottom it is so large that the named shells are a poor description. Most metals' empty p shells aren't projected on, so their neighbours' counts and shares take in part of that weight.", "The remaining notes are on the crystal's structure and ground state.", "Its volume ends 9% smaller and its cell's a ends 7% shorter than in the measured structure from which it began. The calculation leaves out thermal and zero-point expansion."]}, "run_times": {"this_property": ["Our DFT code, r²SCAN+rVV10 single point with density of states (52 atoms, 36 k-points, 378-point k-mesh for the density of states): 94 s on 16 vCPUs (Intel Xeon)."]}}